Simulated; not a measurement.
{"formula": "SrHfVO5", "space_group": "C2/c", "property": "dielectric response", "method": {"name": "r²SCAN+U (U = 1 eV on V) finite displacements for the vibrations and the Born charges, by forces and Berry phases, and HSE06 perturbation theory for the electronic permittivity, at 0 K, in its magnetic order", "program": "dft", "known_error": "In our tests of this method on magnetic insulators in which HSE06 gave a value, most of them with a U, the electronic permittivity was typically 5% from the measured one (12 crystals, whose mean errors reached 10%), and the static one typically 7% (15, many measured at room temperature, whose mean errors reached 21%)."}, "notes": ["Perturbation theory here doesn't take r²SCAN with spin, so the electronic permittivity is HSE06's, on the same structure.", "The indices and the reflectance, at normal incidence, hold well below the gap and above the vibrations, and the polarisability is by Clausius and Mossotti's relation. A single permittivity is a mean over directions, and the single index and the reflectance follow from the mean electronic permittivity. The principal indices are listed lowest first, and the birefringence is their spread.", "Tensors have x along a and y in the plane of a and b, and a Born tensor is that of the atom at its site's listed position, with a row for each direction of the field. An element's sites are numbered in the structure's order.", "The listed frequencies are harmonic, at Γ and transverse, with each degenerate set given once. Stability away from Γ wasn't calculated.", "The values leave out spin–orbit coupling.", "The remaining notes are on the crystal's structure and ground state.", "r²SCAN+U can choose the wrong magnetic order, or give one to a crystal that really has none.", "A U can give moments to a compound with one d electron that really has none, as it does the metal SrVO₃, and VO₂, whose ions really pair."], "caution": "Some of these results are doubtful; see the notes after them.", "structure": {"cell": {"a": 6.863, "b": 9.468, "c": 7.537, "beta": 112.28}, "sites": [["Sr", "4e", 0, 0.3279, 0.25], ["Hf", "4a", 0, 0, 0], ["V", "4e", 0, 0.6792, 0.25], ["O", "4e", 0, 0.0733, 0.25], ["O", "8f", 0.0953, 0.2053, 0.61], ["O", "8f", 0.1785, 0.4412, 0.915]], "relaxed_in": "r²SCAN+U (U = 1 eV on V)", "starting_structure": "a calculated one from the Alexandria database"}, "values": {"static_permittivity": 24.8, "electronic_permittivity": 3.83, "ionic_permittivity": 21.0, "refractive_index": 1.96, "principal_refractive_indices": [1.911, 1.964, 1.997], "birefringence": 0.086, "reflectance_below_the_gap": 0.105, "electronic_polarisability_Å3_per_formula_unit": 13.1, "static_permittivity_tensor": [[37.6, 0, -5.0], [0, 14.4, 0], [-5.0, 0, 22.4]], "electronic_permittivity_tensor": [[3.67, 0, 0.05], [0, 3.99, 0], [0.05, 0, 3.84]], "born_charges_e": [{"site": "Sr", "mean": 2.56, "tensor": [[2.55, 0, 0.01], [0, 2.86, 0], [-0.11, 0, 2.27]]}, {"site": "Hf", "mean": 5.9, "tensor": [[5.46, 0.84, -0.66], [0.81, 5.74, 0.04], [0.66, 0.22, 6.51]]}, {"site": "V", "mean": 4.08, "tensor": [[3.96, 0, 0.67], [0, 4.35, 0], [-0.15, 0, 3.94]]}, {"site": "O1", "mean": -2.86, "tensor": [[-1.94, 0, 1.26], [0, -2.3, 0], [1.04, 0, -4.35]]}, {"site": "O2", "mean": -2.4, "tensor": [[-2.08, 0.83, 0.57], [0.55, -3.0, -1.1], [0.35, -1.1, -2.12]]}, {"site": "O3", "mean": -2.44, "tensor": [[-2.93, -1.18, -1.21], [-1.09, -2.33, -0.83], [-1.08, -0.79, -2.06]]}], "infrared_active_frequencies_cm-1": [49, 91, 99, 138, 149, 168, 174, 198, 211, 216, 227, 242, 268, 329, 341, 350, 388, 394, 435, 530, 575, 666, 676, 784], "permittivity_that_each_adds": [5.77, 1.41, 0.17, 2.9, 1.19, 0.02, 2.0, 0.9, 0.37, 0.08, 1.61, 0.04, 0.7, 0.5, 0.23, 0.27, 0.09, 0.16, 0.14, 1.08, 0.49, 0.55, 0.28, 0.0], "other_optical_frequencies_cm-1": [45, 93, 132, 136, 175, 207, 209, 262, 280, 323, 333, 389, 391, 419, 449, 487, 607, 679, 695, 816, 865], "highest_polar_longitudinal_frequency_cm-1": 838}, "ground_state": {"method": "r²SCAN+U", "program": "dft", "energy_above_hull_meV_per_atom": 66, "magnetic_order": "ferromagnetic", "kind_of_order_is_decided_in_this_method": false}, "notes_on_the_results": {"notes": ["Of the 21.0 that the ions add to the mean permittivity, 5.77 comes from the vibration at 49 cm⁻¹ (kinetic energy 69% Sr, 20% Hf and 11% O), 2.90 from that at 138 cm⁻¹ (61% O and 29% Sr) and 2.00 from that at 174 cm⁻¹ (42% O, 33% Hf, 14% Sr and 10% V). The polar vibrations' mean frequency, weighted by what each adds and taken over inverse squares, is 84 cm⁻¹.", "The lowest optical vibration's kinetic energy is 84% Sr and 15% O, and the highest one's 92% O.", "Where the gap without exact exchange is narrow or closed, as it is here, HSE06's electronic permittivity can be far off.", "The structure's symmetry forbids piezoelectricity.", "For comparison, the crystal was relaxed again and calculated wholly in PBEsol, with a U of 2.4 eV on V. Its volume there is 0.9% smaller. Its gap on the k-mesh is then 0.83 eV. That gives a mean electronic permittivity of 4.58 and a static one of 27.5, with the lowest vibration at 38 cm⁻¹. That relaxation, and any run in PBEsol with phonons or Berry phases, count in this record's times, but not in its values.", "The remaining notes are on the crystal's structure and ground state.", "The magnetic order is undecided, since the lowest states are too close to rank with confidence.", "The gap depends on the order: in r²SCAN+U and on the same k-points, another state, with opposed spins and no net moment, has a gap that is 0.31 eV wider."]}, "run_times": {"this_property": ["r²SCAN+U finite-difference Γ-point phonons with their ground state (16 atoms, 96 k-points, spin-polarised): 11 min on 16 vCPUs (Intel Xeon).", "r²SCAN+U single point with Berry-phase polarisation, 28 runs (16 atoms, 245 k-points, spin-polarised): 21 s to 2.4 min each on 16 vCPUs, summing to 31 min.", "HSE06 single point (16 atoms, 45 k-points, spin-polarised): 7.0 min on 16 vCPUs (Intel Xeon).", "HSE06 DFPT permittivity and Born charges with their ground state (16 atoms, 45 k-points, further k-points of its own for the field's response, spin-polarised): 14 min on 32 vCPUs (Intel Xeon).", "PBEsol+U single point, 4 runs (16 atoms, spin-polarised): from 8 s (24 k-points, light settings) to 15 s (45 k-points) on 4 vCPUs (Intel Xeon), summing to 46 s.", "PBEsol+U single point, 2 runs (16 atoms, spin-polarised): 9 s (192 k-points) and 9 s (180 k-points) on 16 vCPUs (AMD EPYC).", "PBEsol+U search for the lowest filling of the orbitals, 2 runs (16 atoms, 18 k-points, spin-polarised, light settings): 10 to 88 s each on 4 vCPUs (Intel Xeon).", "PBEsol+U relaxation (16 atoms, 100 k-points, spin-polarised, 6 steps): 17 s on 16 vCPUs (AMD EPYC).", "PBEsol+U single point with band energies, 2 runs (16 atoms, 180 k-points, spin-polarised): 9 s (bands at 20 k-points) and 31 s (bands at 196 k-points) on 16 vCPUs.", "PBEsol+U DFPT Γ-point phonons, permittivity and Born charges with their ground state (16 atoms, 96 k-points, further k-points of its own for the field's response, spin-polarised): 93 s on 16 vCPUs (AMD EPYC).", "PBEsol+U DFPT Γ-point phonons with their ground state (16 atoms, 384 k-points, spin-polarised): 4.6 min on 16 vCPUs (AMD EPYC).", "Together these used 22 vCPU-hours."]}}